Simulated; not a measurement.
{"formula": "LaAg2Si2", "space_group": "I4/mmm", "property": "shifts of the vibrations at Γ with pressure", "method": {"name": "harmonic modes at Γ, from force constants by perturbation theory in r²SCAN, in cells with 2% less and more volume, with the shape and atoms relaxed", "program": "The DFT code, with our own scripts for the modes and their slopes", "known_error": "In our only test on a metal, Sb, the slope was nearly twice the measured one, while in 14 insulators without moments, half of 62 measured slopes, all under 10 cm⁻¹ per GPa, were met within 0.4."}, "notes": ["A Grüneisen parameter is −d ln ν/d ln V, and a slope is that times the frequency over the bulk modulus, both at zero pressure and 0 K.", "In our tests, two codes' Grüneisen parameters differed by up to 0.15 for lines above 170 cm⁻¹, and mostly by up to 0.4 for those from 90 to 150, and none under 90 was compared. For a line near 90 cm⁻¹ that pressure softens fast, they were −5.9 and −4.4.", "In our tests on 20 non-magnetic metals in r²SCAN, 1.5 times the k-points along each axis changed the highest line's Grüneisen parameter by 3% or less in 18, and by 10 and 14% in the other two.", "The k-points can move a metal's low modes far: in our tests a denser mesh raised one by half in one metal, and made a large imaginary one real in another."], "caution": "Some of these results are doubtful; see the notes after them.", "values": {"highest_mode_slope_cm-1_per_GPa": 6.7, "highest_mode_gruneisen_parameter": 1.55, "least_gruneisen_parameter_of_modes_from_50_cm-1": 1.55, "modes": [{"frequency_cm-1": 94, "symmetry": "Eg", "allowed_in": "Raman", "gruneisen_parameter": 2.5, "slope_cm-1_per_GPa": 2.5, "kinetic_energy_and_motion": "Ag 89%"}, {"frequency_cm-1": 96, "symmetry": "B1g", "allowed_in": "Raman", "gruneisen_parameter": 2.6, "slope_cm-1_per_GPa": 2.6, "kinetic_energy_and_motion": "Ag 100%"}, {"frequency_cm-1": 110, "symmetry": "Eu", "allowed_in": "infrared", "gruneisen_parameter": 2.2, "slope_cm-1_per_GPa": 2.5, "kinetic_energy_and_motion": "La 60%, Ag 40%"}, {"frequency_cm-1": 125, "symmetry": "A2u", "allowed_in": "infrared", "gruneisen_parameter": 2.2, "slope_cm-1_per_GPa": 2.8, "kinetic_energy_and_motion": "La 66%, Ag 26%"}, {"frequency_cm-1": 203, "symmetry": "A2u", "allowed_in": "infrared", "gruneisen_parameter": 2.27, "slope_cm-1_per_GPa": 4.8, "kinetic_energy_and_motion": "Si 79%, Ag 21%"}, {"frequency_cm-1": 221, "symmetry": "Eu", "allowed_in": "infrared", "gruneisen_parameter": 2.36, "slope_cm-1_per_GPa": 5.4, "kinetic_energy_and_motion": "Si 86%"}, {"frequency_cm-1": 256, "symmetry": "Eg", "allowed_in": "Raman", "gruneisen_parameter": 1.77, "slope_cm-1_per_GPa": 4.7, "kinetic_energy_and_motion": "Si 89%"}, {"frequency_cm-1": 420, "symmetry": "A1g", "allowed_in": "Raman", "gruneisen_parameter": 1.55, "slope_cm-1_per_GPa": 6.7, "kinetic_energy_and_motion": "Si 100%; stretches Si–Si"}], "bulk_modulus_GPa": 97, "percent_change_of_axes_for_1_percent_of_volume": {"a": 0.35, "c": 0.3}}, "structure": {"cell": {"a": 4.312, "c": 10.634}, "sites": [["La", "2a", 0, 0, 0], ["Ag", "4d", 0, 0.5, 0.25], ["Si", "4e", 0, 0, 0.39]], "relaxed_in": "r²SCAN", "starting_structure": "a measured one from the Crystallography Open Database"}, "ground_state": {"method": "r²SCAN", "program": "dft", "energy_above_hull_meV_per_atom": 0, "magnetic_order": "none"}, "notes_on_the_results": {"notes": ["If it's really a metal, free electrons largely hide the infrared lines.", "A separate calculation of its harmonic spectrum, by frozen waves, found no imaginary mode at its own wavevectors."]}, "run_times": {"this_property": ["r²SCAN relaxation in a fixed cell, 5 runs (5 atoms, 864 k-points): from 10 s (2 steps) to 16 s (3 steps) on 4 vCPUs (AMD EPYC), summing to 68 s.", "r²SCAN DFPT Γ-point phonons with their ground state, 3 runs (5 atoms, 864 k-points): 80 to 92 s each on 16 vCPUs (AMD EPYC), summing to 4.3 min.", "Together these used 74 vCPU-minutes."]}}